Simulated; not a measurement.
{"formula": "Bi3AsS6", "space_group": "P2_1/m", "property": "Seebeck coefficient against doping and temperature", "of": {"carriers": "holes"}, "method": {"name": "Boltzmann equation at a constant relaxation time, on HSE06's bands with spin–orbit coupling, as our own script fitted them to its levels and r²SCAN's", "program": "The DFT code and BoltzTraP2 26.3.1", "known_error": "In our tests on 16 doped crystals with gaps under 1 eV in r²SCAN, it missed 66 measured coefficients by 20 μV/K in the median, and nine in ten by under 70. Our checks add no k-points between the lines that a note describes, so a value can occasionally be off by several times what they show, above all where many bands cross near an edge, as in a supercell."}, "notes": ["Each mass is that of one parabolic band with as many holes and the same conductivity or Seebeck coefficient. Those are of the holes alone, and count the undoped crystal's own among them.", "The values without an axis are for grains of all orientations side by side. In so low a symmetry the axes are the conductivity's principal ones, which are found anew at each doping and temperature.", "While one sign of carrier conducts, the coefficient depends on how the relaxation time changes with energy, and not on its length. The second set of values has scattering in proportion to the density of states, which in doped crystals missed measurements by more, nearly always falling short, and sometimes had the wrong sign.", "The highest power factor is sought among the dopings of 10¹⁷ to 10²¹ per cm³ that give the coefficient the carriers' own sign, and leave the Fermi level within 0.5 eV of the gap.", "Doping only moves the Fermi level in the static crystal's bands, which is crude at 10²¹ per cm³. Phonon drag and polarons are left out, and whether the crystal can be so doped or so heated isn't calculated.", "The remaining notes are on the crystal's structure and ground state.", "The ground state's two gaps alone don't show whether spin–orbit coupling has inverted the bands.", "Without spin–orbit coupling, the gap in r²SCAN+rVV10 of a compound of Pb, Bi or Po can be far wider than the real one, as it is in PbTe and Bi₂Te₃."], "caution": "Some of these results are doubtful; see the notes after them.", "values": {"net_doping_per_cm3": [1e+18, 1e+19, 1e+20, 1e+21], "seebeck_coefficient_microvolt_per_K": {"300 K": [627, 428, 231, 47], "600 K": [684, 487, 289, 100], "900 K": [39, 507, 329, 139]}, "seebeck_coefficient_with_scattering_by_density_of_states_microvolt_per_K": {"300 K": [607, 409, 215, 42], "600 K": [655, 472, 274, 82], "900 K": [-475, 377, 308, 115]}, "seebeck_coefficient_by_axis_microvolt_per_K": {"best conducting": {"300 K": [637, 439, 243, 62], "600 K": [701, 506, 308, 121], "900 K": [-79, 516, 347, 155]}, "second": {"300 K": [607, 408, 210, 44], "600 K": [666, 468, 272, 81], "900 K": [302, 506, 313, 117]}, "third": {"300 K": [631, 433, 235, -4], "600 K": [660, 463, 260, 39], "900 K": [374, 475, 287, 97]}}, "conductivity_over_relaxation_time_1e18_per_ohm_m_s": {"300 K": [0.018, 0.18, 1.8, 13], "600 K": [0.014, 0.14, 1.4, 11], "900 K": [0.028, 0.12, 1.2, 9.8]}, "conductivity_over_relaxation_time_by_axis_1e18_per_ohm_m_s": {"best conducting": {"300 K": [0.027, 0.27, 2.6, 22], "600 K": [0.023, 0.23, 2.3, 20], "900 K": [0.061, 0.21, 2.1, 19]}, "second": {"300 K": [0.017, 0.16, 1.6, 9.8], "600 K": [0.011, 0.11, 1.0, 7.7], "900 K": [0.013, 0.082, 0.8, 6.3]}, "third": {"300 K": [0.012, 0.12, 1.2, 6.3], "600 K": [0.0089, 0.088, 0.85, 4.7], "900 K": [0.011, 0.063, 0.6, 3.9]}}, "undoped_seebeck_coefficient_microvolt_per_K": {"600 K": -532, "900 K": -364}, "undoped_seebeck_coefficient_with_scattering_by_density_of_states_microvolt_per_K": {"600 K": -789, "900 K": -536}, "undoped_seebeck_coefficient_by_axis_microvolt_per_K": {"best conducting": {"600 K": -640, "900 K": -430}, "second": {"600 K": -339, "900 K": -222}, "third": {"600 K": null, "900 K": null}}, "undoped_conductivity_over_relaxation_time_1e18_per_ohm_m_s": {"600 K": 0.0012, "900 K": 0.037}, "undoped_conductivity_over_relaxation_time_by_axis_1e18_per_ohm_m_s": {"best conducting": {"600 K": 0.0027, "900 K": 0.089}, "second": {"600 K": 0.00048, "900 K": 0.014}, "third": {"600 K": 0.0003, "900 K": 0.0083}}, "undoped_carriers_of_each_sign_per_cm3": {"600 K": 1.5e+16, "900 K": 5.7e+17}, "fermi_level_below_the_valence_band_top_eV": {"300 K": [-0.13, -0.07, -0.01, 0.1], "600 K": [-0.32, -0.2, -0.07, 0.09], "900 K": [-0.5, -0.33, -0.15, 0.07]}, "conductivity_mass_in_electron_masses": {"300 K": [1.5, 1.5, 1.6, 2.2], "600 K": [2.0, 2.0, 2.0, 2.6], "900 K": [2.4, 2.4, 2.4, 2.9]}, "seebeck_mass_in_electron_masses": {"300 K": [2.8, 2.8, 2.7, 1.6], "600 K": [2.2, 2.2, 2.2, 1.8], "900 K": [2.0, 2.0, 2.0, 1.8]}, "highest_power_factor_over_relaxation_time_1e10_W_per_m_K2_s": {"300 K": 10, "600 K": 15, "900 K": 20}, "doping_at_that_power_factor_per_cm3": {"300 K": 2e+20, "600 K": 3e+20, "900 K": 6e+20}, "seebeck_coefficient_at_that_power_factor_microvolt_per_K": {"300 K": 180, "600 K": 185, "900 K": 181}, "gap_of_these_bands_eV": 0.95}, "structure": {"cell": {"a": 11.838, "b": 3.875, "c": 11.789, "beta": 108.04}, "sites": [["Bi", "2e", 0.0411, 0.25, 0.3344], ["Bi", "2e", 0.4315, 0.25, 0.8499], ["Bi", "2e", 0.6553, 0.25, 0.5718], ["As", "2e", 0.8092, 0.25, 0.0406], ["S", "2e", 0.0577, 0.25, 0.8986], ["S", "2e", 0.2282, 0.25, 0.2622], ["S", "2e", 0.3945, 0.25, 0.0667], ["S", "2e", 0.4352, 0.25, 0.6079], ["S", "2e", 0.7528, 0.25, 0.2061], ["S", "2e", 0.8723, 0.25, 0.5096]], "relaxed_in": "r²SCAN+rVV10", "starting_structure": "a calculated one from the Alexandria database"}, "ground_state": {"method": "r²SCAN+rVV10", "program": "dft", "energy_above_hull_meV_per_atom": 71, "magnetic_order": "none"}, "notes_on_the_results": {"notes": ["The bands are r²SCAN's, corrected by a fit to HSE06's own levels at 36 k-points. Near the edges the fit misses a point that is left out of it by about 5 meV, on average.", "The bands have a gap of 0.95 eV, against a gap of 0.61 eV in r²SCAN with spin–orbit coupling.", "Within 0.3 eV of their top, the valence bands have maxima at a point near k = (0.5, 0.17, −0.28) (4 valleys), at the zone-boundary point k = (0.5, 0, 0) (one valley), at a point near k = (0.31, 0.17, −0.42) (2 valleys, 0.15 eV lower) and at the zone-boundary point k = (0.5, 0, 0) (one valley, 0.29 eV lower). Here k is in the reciprocal axes of the conventional cell. Valleys with a barrier of under 15 meV between them count as one. Where two bands cross, the interpolation can make the crossing look like a valley.", "The sums count the calculated bands' states within 1.2 eV of the band edges, with BoltzTraP2's limit on the Fermi function's argument (fd._FD_XMAX) set to 60. For the second set, our script finds the mean squared velocity at each energy in bins of 0.005 meV, on up to eight randomly shifted k-meshes.", "BoltzTraP2 interpolated the bands from 2,363 k-points that symmetry leaves distinct, and misses further points near the edges by about 1 meV. The crystal's lattice planes lie up to 11.3 Å apart, so each k-point near a band edge was put on a line of 16 across the zone, at right angles to those planes. As a check, the sums were repeated with lines of half as many, and with a Fourier series that is smoother from one line to the next, each time with other random shifts. That changes the given tables of Seebeck coefficients and conductivities by 3% or less, with a coefficient's size taken as at least 86 μV/K and at most 500. Any that it changes by over 5%, or doesn't give, is null, as is an axis's coefficient wherever its conductivity is. So is any mass or power factor that rests on one, or itself changes by over 10%, or whose best doping isn't settled.", "The undoped crystal's own electrons and holes change the coefficient by 10 μV/K or more up to 10¹⁹ per cm³ at 900 K, and the second set's often at heavier doping and lower temperature too. Those values hang on the gap, and on giving electrons and holes the same relaxation time.", "The undoped values hang on the gap, and the coefficient above all on the assumption that electrons and holes have the same relaxation time. At 600 K they hold only for a perfect crystal, since a real one's defects can outnumber so few carriers. At 300 K so few carriers cross the gap that they aren't given."]}, "run_times": {"this_property": ["r²SCAN single point (20 atoms, 18 k-points): 10 s on 4 vCPUs (AMD EPYC).", "r²SCAN single point (20 atoms, 80 k-points): 11 s on 16 vCPUs (AMD EPYC).", "r²SCAN single point with band energies, 3 runs (20 atoms, 48 k-points): from 13 s (bands at 37 k-points) to 24 s (bands at 101 k-points) on 16 vCPUs (AMD EPYC), summing to 53 s.", "r²SCAN+SOC single point with band energies, 11 runs (20 atoms, 48 k-points): from 21 s (bands at 1 k-point) to 89 s (bands at 56 k-points) on 16 vCPUs (AMD EPYC), summing to 9.4 min.", "Gaussian-process model of a hybrid's correction to the bands, 3 runs: 2 to 3 s each on 4 vCPUs (AMD EPYC), summing to 7 s.", "HSE06+SOC single point with band energies, 5 runs (20 atoms, 15 k-points, bands at 6 k-points, light settings): 99 s to 2.3 min each on 32 vCPUs (AMD EPYC), summing to 9.6 min.", "r²SCAN+SOC single point with band energies, 25 runs (20 atoms, 48 k-points): from 65 s to 5.0 min (both of those: bands at 80 k-points) on 16 vCPUs (Intel Xeon), summing to 72 min.", "BoltzTraP2, band interpolation and Boltzmann transport, 3 runs (20 atoms, 14 bands): from 45 s (1,191 irreducible k-points) to 97 s (2,363 irreducible k-points) on 4 vCPUs (AMD EPYC), summing to 3.3 min.", "BoltzTraP2, band interpolation and search for valleys (20 atoms, 14 bands, 372 irreducible k-points): 12 s on 4 vCPUs (AMD EPYC).", "Together these used 27 vCPU-hours."]}}